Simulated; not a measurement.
{"formula": "C12H10Li2N4O10", "space_group": "P2_1/m", "property": "one free layer's structure and bands, and the energy to peel it off the crystal", "method": {"name": "r²SCAN+rVV10, with HSE06 for the gap that is marked so", "program": "dft", "known_error": "In our tests its exfoliation energies lay within the wide scatter of measurements for three crystals and 35% under the one measurement for a fourth, the gaps of 11 monolayers were on average a fifth narrower than tunnelling spectra give on a substrate (which itself narrows them), and the ionisation energies of three dichalcogenides were within 0.15 eV of the usual values on a substrate, so that with the narrow gaps their affinities came out 0.4 to 0.6 eV too large, while wide-gap BN's ionisation energy was 1.5 eV too small. Those tests were all without HSE06."}, "notes": ["X lies along the layer's a, and Y along its b.", "Here k is in the reciprocal vectors of the layer's cell.", "The layer's values leave out spin–orbit coupling.", "The shortest contact between the crystal's layers is H–H.", "The layer was relaxed with about 14 Å of vacuum between its images, keeping its symmetry, and wasn't tested for distortions or unstable vibrations. Its cell is converged to about 0.3% by its stress, with any steps made between relaxations in fixed cells.", "The space group and the ground state are the bulk crystal's, as are the sizes of the errors in the later notes, though their warnings about the method hold for the layer too.", "The remaining notes are on the crystal's structure and ground state.", "The gap in r²SCAN+rVV10 is typically 20 to 30% too narrow, by our tests."], "caution": "Some of these results are doubtful; see the notes after them.", "values": {"exfoliation_energy_meV_per_Å2": 21.8, "exfoliation_energy_meV_per_atom": 24, "layer_band_gap_eV": 2.86, "layer_gap_is_direct": null, "layer_least_direct_gap_eV": 2.86, "layer_least_direct_gap_at": "X", "layer_band_gap_hse06_eV": 4.12, "layer_ionisation_energy_eV": 6.88, "layer_electron_affinity_eV": 4.02, "layer_magnetic_order": "none", "layer_thickness_between_outermost_nuclei_Å": 8.97, "layer_strain_when_freed_percent": {"least": -2.5, "greatest": 0.2}, "layer_spacing_in_the_crystal_Å": 8.25, "shortest_contact_between_layers_Å": 2.08}, "structure": {"free_layer": {"layer_group_in_its_standard_setting": "p2_1/m11", "cell": {"a": 3.434, "b": 11.765, "gamma": 90.0}, "columns": ["element", "x", "y", "height_Å"], "atoms": [["Li", 0.8539, 0.25, -0.063], ["Li", 0.1461, 0.75, 0.063], ["C", 0.4224, 0.153, -3.855], ["C", 0.4224, 0.347, -3.855], ["C", 0.5903, 0.1528, -2.585], ["C", 0.5903, 0.3472, -2.585], ["C", 0.7, 0.0484, -1.797], ["C", 0.7, 0.4516, -1.797], ["C", 0.3, 0.5484, 1.797], ["C", 0.3, 0.9516, 1.797], ["C", 0.4097, 0.6528, 2.585], ["C", 0.4097, 0.8472, 2.585], ["C", 0.5776, 0.653, 3.855], ["C", 0.5776, 0.847, 3.855], ["O", 0.6346, 0.5467, -2.247], ["O", 0.6346, 0.9533, -2.247], ["O", 0.6502, 0.75, -0.952], ["O", 0.8643, 0.0743, -0.672], ["O", 0.8643, 0.4257, -0.672], ["O", 0.1357, 0.5743, 0.672], ["O", 0.1357, 0.9257, 0.672], ["O", 0.3498, 0.25, 0.952], ["O", 0.3654, 0.0467, 2.247], ["O", 0.3654, 0.4533, 2.247], ["N", 0.3381, 0.25, -4.483], ["N", 0.6706, 0.25, -1.979], ["N", 0.3294, 0.75, 1.979], ["N", 0.6619, 0.75, 4.483], ["H", 0.3557, 0.0739, -4.362], ["H", 0.3557, 0.4261, -4.362], ["H", 0.6532, 0.6818, -1.522], ["H", 0.6532, 0.8182, -1.522], ["H", 0.0, 0.0, 0.0], ["H", 0.0, 0.5, 0.0], ["H", 0.3468, 0.1818, 1.522], ["H", 0.3468, 0.3182, 1.522], ["H", 0.6443, 0.5739, 4.362], ["H", 0.6443, 0.9261, 4.362]], "relaxed_in": "r²SCAN+rVV10"}, "bulk_crystal": {"cell": {"a": 3.428, "b": 12.061, "c": 8.392, "beta": 100.73}, "sites": [["Li", "2e", 0.1343, 0.25, -0.0014], ["C", "4f", 0.1984, 0.0529, 0.7869], ["C", "4f", 0.2587, 0.1552, 0.6918], ["C", "4f", 0.3526, 0.1554, 0.5372], ["O", "2e", 0.6948, 0.25, 0.1205], ["O", "4f", 0.0921, 0.0762, 0.9231], ["O", "4f", 0.2468, 0.5398, 0.7325], ["N", "2e", 0.2122, 0.25, 0.766], ["N", "2e", 0.3996, 0.25, 0.4606], ["H", "2a", 0, 0, 0], ["H", "4f", 0.2774, 0.6845, 0.8095], ["H", "4f", 0.3901, 0.0796, 0.4728]], "relaxed_in": "r²SCAN+rVV10", "starting_structure": "a measured one from the Crystallography Open Database"}}, "ground_state": {"method": "r²SCAN+rVV10", "program": "dft", "energy_above_hull_meV_per_atom": 178, "magnetic_order": "none"}, "notes_on_the_results": {"notes": ["The layer's gap comes out indirect, with its valence top at a point near k = (0.48, 0.28) and its conduction bottom at X, but by under 0.1 eV, too little for the method to settle.", "In HSE06, by the DFT code, at the same positions and without spin–orbit coupling, the layer's gap is 4.12 eV, direct or nearly so. The crystal's gap in HSE06 is 3.93 eV."]}, "run_times": {"this_property": ["r²SCAN+rVV10 single point, 8 runs (38 atoms): from 9 s (14 k-points, cell with vacuum) to 12 s (56 k-points) on 16 vCPUs (AMD EPYC), summing to 80 s.", "r²SCAN+rVV10 relaxation in a fixed cell, 6 runs (38 atoms): from 13 s (14 k-points, cell with vacuum, 5 steps) to 28 s (14 k-points, cell with vacuum, 13 steps) on 16 vCPUs (AMD EPYC), summing to 1.9 min.", "r²SCAN+rVV10 single point with band energies, 2 runs (38 atoms, 14 k-points, cell with vacuum): 15 s (bands at 22 k-points) and 23 s (bands at 53 k-points) on 16 vCPUs (AMD EPYC).", "HSE06 single point with band energies (38 atoms, 10 k-points, bands at 2 k-points, cell with vacuum): 33 s on 32 vCPUs (AMD EPYC).", "HSE06 single point with band energies (38 atoms, 28 k-points, bands at 2 k-points): 28 s on 16 vCPUs (AMD EPYC).", "Together these used 87 vCPU-minutes."]}}